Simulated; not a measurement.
{"formula": "Nd(NO3)(SO4)·3H2O", "space_group": "P2_1/m", "property": "orbital make-up of the electronic states", "method": {"name": "r²SCAN+rVV10, with Löwdin's projections of the states", "program": "our DFT code", "known_error": "In our tests on 61 crystals, our DFT code and VASP agreed within 0.05 eV on a centre and 1 point on a share nine times in ten, but another choice of orbitals often changes a share by 10 to 60% of itself, and typically moves a centre by 0.1 eV, or by 0.3 for an early metal's d and 0.7 for a metal's p."}, "notes": ["Our DFT code projects the states on free atoms' orbitals, made orthogonal by Löwdin's method, and our own script averages over energy, so counts and shares are approximate.", "A shell's centre is the mean energy of the middle 80% of its filled states, over all its element's atoms, and its marks are the means around their 10% and 90% points. Its count includes its share of the bonds, so a formally empty shell has one too.", "What a shell has below the lowest energy that is counted, as in the 2s bands of N, O and F, is left out, so its count can be short.", "Energies are from the valence-band top, and states are counted down to −12 eV. A shell may have gaps between its marks, so its centre is a mean and needn't be a level. Weight in a distant band can pull a mark far out, and the centre too.", "The shares of the highest filled and the lowest empty state are means over any states that are degenerate with them. Those within 0.3 eV can differ, since a flatter band nearby can outweigh that state.", "The rest of the states lies in shells that aren't named, such as most elements' outer s, or in no orbital, as between the atoms. Most metals' empty p shells aren't projected on, so their neighbours' counts and shares take in part of that weight.", "The d shell of Nd is wide enough to take in part of the neighbours' states, so its weight in the filled states can be too high.", "The remaining notes are on the crystal's structure and ground state.", "Nd is calculated as trivalent, with its 4f electrons held in the core, so their moment and levels are left out. Its PAW file is pslibrary's, regenerated with an added f projector that was set by agreement with VASP.", "The gap in r²SCAN+rVV10 is usually too narrow, but the 4f levels that are left out, above all Pr's and Tb's, can really lie inside a wide gap, and make the real one narrower still."], "values": {"filled_shells": {"N 2p": {"electrons_per_atom": 1.8, "centre_eV": -7.9, "lower_mark_eV": -8.1, "upper_mark_eV": -7.1}, "H 1s": {"electrons_per_atom": 0.4, "centre_eV": -6.64, "lower_mark_eV": -8.4, "upper_mark_eV": -3.8}, "Nd 5d": {"electrons_per_atom": 1.1, "centre_eV": -3.62, "lower_mark_eV": -7.4, "upper_mark_eV": -0.8}, "S 3p": {"electrons_per_atom": 1.2, "centre_eV": -5.81, "lower_mark_eV": -6.3, "upper_mark_eV": -4.1}, "O 2p": {"electrons_per_atom": 4.8, "centre_eV": -2.96, "lower_mark_eV": -7.4, "upper_mark_eV": -0.4}}, "shares_within_0.3_eV_of_the_valence_band_top_percent": {"O 2p": 98, "Nd 5d": 1, "the rest": 1}, "shares_within_0.3_eV_of_the_conduction_band_bottom_percent": {"O 2p": 56, "N 2p": 39, "Nd 5d": 2, "H 1s": 1, "the rest": 3}, "shares_of_the_highest_filled_state_percent": {"O 2p": 99, "the rest": 1}, "shares_of_the_lowest_empty_state_percent": {"O 2p": 56, "N 2p": 38, "Nd 5d": 2, "the rest": 4}}, "structure": {"cell": {"a": 6.087, "b": 6.979, "c": 8.878, "beta": 93.68}, "sites": [["N", "2e", 0.1768, 0.25, 0.0234], ["H", "4f", 0.0264, 0.0516, 0.2737], ["H", "4f", 0.1027, 0.5844, 0.4058], ["H", "4f", 0.2755, 0.6366, 0.0561], ["Nd", "2e", 0.3487, 0.25, 0.7121], ["S", "2e", 0.4991, 0.25, 0.3807], ["O", "2e", 0.0778, 0.25, 0.1399], ["O", "2e", 0.2764, 0.25, 0.4403], ["O", "2e", 0.6555, 0.25, 0.5176], ["O", "2e", 0.6819, 0.25, 0.8851], ["O", "4f", 0.0232, 0.0491, 0.6612], ["O", "4f", 0.228, 0.0959, 0.9599], ["O", "4f", 0.4732, 0.5787, 0.7129]], "relaxed_in": "r²SCAN+rVV10", "starting_structure": "a calculated one from the Materials Project"}, "ground_state": {"method": "r²SCAN+rVV10", "program": "our DFT code", "energy_above_hull_meV_per_atom": 0, "magnetic_order_without_4f_moments": "none"}, "run_times": {"this_property": ["Our DFT code, r²SCAN+rVV10 single point with density of states (38 atoms, 48 k-points, 504-point k-mesh for the density of states): 67 s on 16 vCPUs (AMD EPYC)."]}}